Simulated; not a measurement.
{"formula": "CaClF", "space_group": "P4/nmm", "property": "lattice thermal conductivity", "of": {"temperature_K": 300}, "method": {"name": "the phonons' Boltzmann equation with three-phonon, four-phonon and isotope scattering, and wave-like tunnelling between branches, on forces from r²SCAN", "program": "The DFT code, phono3py 4.13 and FourPhonon 1.3, with our own scripts for the force constants", "known_error": "In our test of r²SCAN near 300 K on 44 crystals that are bonded in three dimensions, it lay typically 13% above single crystals' measured values and 50% above polycrystals', and one in ten was off by a factor of 2."}, "notes": ["The conductivity is a mean over directions, for the perfect lattice as it is at 0 K, whether or not that survives to this temperature.", "The force constants were fitted to the forces in 108 randomly displaced supercells, with Born charges found by perturbation theory with r²SCAN.", "The strongest bonds set the cubic forces' share, which says little of a loosely held atom.", "The carriers' medians are weighted by the heat that each mode carries, and that of the free path needn't be the product of the other two. These medians follow whichever modes still carry the heat, so more scattering can raise them.", "The carriers' speed along a direction is only its part that way, and the figures that name no direction are of the mean.", "Branches are counted from the lowest at each wavevector.", "The phonons' mesh has 2,025 wavevectors, and a listed mode's share of the heat is that of all its equivalent wavevectors together. The modes nearest Γ also stand for the longer waves that the mesh misses, so their shares, and those of the lowest frequencies, depend on the mesh.", "Tunnelling between branches is in the conductivity, and is left out of the shares of the heat and of the medians.", "Wavevectors q are in the reciprocal axes of the conventional cell.", "The remaining notes are on the crystal's structure and ground state.", "The gap of a halide in r²SCAN is typically 25 to 35% too narrow, by our tests."], "structure": {"origin_choice": 2, "cell": {"a": 3.867, "c": 6.871}, "sites": [["Ca", "2c", 0.25, 0.25, 0.1932], ["Cl", "2c", 0.25, 0.25, 0.6465], ["F", "2a", 0.75, 0.25, 0]], "relaxed_in": "r²SCAN", "starting_structure": "a measured one from the Crystallography Open Database"}, "values": {"conductivity_W_per_m_K": 3.6, "conductivity_by_axis_W_per_m_K": {"a": 4.5, "b": 4.5, "c": 2.0}, "isotopically_pure_conductivity_W_per_m_K": 3.7, "conductivity_in_100_nm_grains_W_per_m_K": 3.2, "conductivity_by_axis_within_one_100_nm_grain_W_per_m_K": {"a": 4.0, "b": 4.0, "c": 1.8}, "frequency_below_which_heat_is_carried_in_100_nm_grains_cm-1": {"50%": 114, "90%": 269}, "percent_of_heat_by_the_lowest_three_branches_in_100_nm_grains": 57, "lattice_thermal_diffusivity_mm2_per_s": 1.7, "isochoric_heat_capacity_MJ_per_m3_K": 2.2, "heat_carriers": {"median_free_path_nm": 4.8, "median_speed_km_per_s": 2.9, "median_lifetime_ps": 1.8, "percent_of_heat_capacity_that_carries_half_the_heat": 5.8}, "heat_carriers_along_the_best_direction": {"median_speed_km_per_s": 2.2, "median_lifetime_ps": 1.8, "percent_of_heat_capacity_that_carries_half_the_heat": 4.0}, "heat_carriers_along_the_worst_direction": {"median_speed_km_per_s": 1.7, "median_lifetime_ps": 2.2, "percent_of_heat_capacity_that_carries_half_the_heat": 2.1}, "frequency_below_which_heat_is_carried_cm-1": {"50%": 106, "90%": 264}, "percent_of_heat_by_frequency_cm-1": {"0 to 50": 20, "50 to 100": 27, "100 to 150": 21, "150 to 200": 13, "200 to 250": 7, "250 to 300": 7, "300 to 350": 4, "over 350": 1}, "percent_of_heat_by_branch": {"1": 20, "2": 19, "3": 21, "4": 3, "5": 4, "6": 3, "7 to 18": 28}, "modes_that_carry_the_most_heat": [{"branch": 3, "at": "q = (1/15, 0, 0)", "equivalent_wavevectors": 4, "frequency_cm-1": 34, "speed_km_per_s": 5.9, "lifetime_ps": 19, "percent_of_heat": 3.0}, {"branch": 3, "at": "q = (1/15, 0, 1/9)", "equivalent_wavevectors": 8, "frequency_cm-1": 45, "speed_km_per_s": 5.7, "lifetime_ps": 6.9, "percent_of_heat": 1.7}, {"branch": 2, "at": "q = (1/15, 0, 0)", "equivalent_wavevectors": 4, "frequency_cm-1": 20, "speed_km_per_s": 3.5, "lifetime_ps": 21, "percent_of_heat": 1.1}, {"branch": 3, "at": "q = (1/15, 1/15, 1/9)", "equivalent_wavevectors": 8, "frequency_cm-1": 57, "speed_km_per_s": 5.7, "lifetime_ps": 5.3, "percent_of_heat": 1.1}, {"branch": 3, "at": "q = (2/15, 1/15, 1/9)", "equivalent_wavevectors": 16, "frequency_cm-1": 81, "speed_km_per_s": 5.4, "lifetime_ps": 3.4, "percent_of_heat": 1.1}, {"branch": 1, "at": "q = (1/15, 0, 0)", "equivalent_wavevectors": 4, "frequency_cm-1": 20, "speed_km_per_s": 3.5, "lifetime_ps": 19, "percent_of_heat": 1.0}, {"branch": 1, "at": "q = (1/15, 0, 1/9)", "equivalent_wavevectors": 8, "frequency_cm-1": 19, "speed_km_per_s": 2.5, "lifetime_ps": 21, "percent_of_heat": 1.0}, {"branch": 2, "at": "q = (1/15, 0, 1/9)", "equivalent_wavevectors": 8, "frequency_cm-1": 27, "speed_km_per_s": 3.4, "lifetime_ps": 11, "percent_of_heat": 1.0}], "heat_capacity_weighted_anharmonic_linewidth_percent_of_frequency": 2.7, "cubic_forces_at_classical_thermal_displacements_percent_of_harmonic": 16, "four_phonon_percent_of_heat_carrying_phonons_scattering": 13, "tunnelling_percent_of_conductivity": 7}, "ground_state": {"method": "r²SCAN", "program": "dft", "energy_above_hull_meV_per_atom": 0, "magnetic_order": "none"}, "notes_on_the_results": {"notes": ["The conductivity would be 15% higher without four-phonon scattering, and 2% lower in the relaxation-time approximation.", "Our own correction for the longest sound waves, which phono3py's mesh samples poorly, gives 6% of the conductivity.", "The grains' walls are taken to scatter every phonon. The conductivity in grains includes 0.25 W/(m K) of tunnelling, which was calculated again with the walls' scattering added to the modes' widths. The values by axis within one grain include tunnelling.", "Tunnelling isn't calculated again for the mean values without four-phonon scattering and with one isotope of each element, but is held at 0.25 W/(m K).", "By the fitted force constants, the lowest optical mode at Γ is 145 cm⁻¹, moving the atoms mostly perpendicular to c, with 62% of its kinetic energy on Cl, 27% on Ca and 10% on F; and the lowest mode of the waves that double the cell, at Z, is 68 cm⁻¹, moving the atoms mostly perpendicular to c, with 61% of its kinetic energy on Ca, 28% on F and 11% on Cl. A mode can be low because its atoms are heavy, so these shares needn't show which atom is held most loosely.", "A separate calculation of its harmonic spectrum, by frozen waves, found no imaginary mode at its own wavevectors."]}, "run_times": {"this_property": ["Drawing of randomly displaced supercells: 1 s on 4 vCPUs (Intel Xeon).", "r²SCAN single point, 112 runs: from 6 s (18 atoms, 12 k-points) to 19 s (30 atoms, 12 k-points) on 4 vCPUs (AMD EPYC), summing to 20 min.", "r²SCAN DFPT permittivity and Born charges with their ground state (6 atoms, 100 k-points, further k-points of its own for the field's response): 12 s on 4 vCPUs (AMD EPYC).", "phono3py and FourPhonon, phonon Boltzmann transport with three-phonon scattering and randomly sampled four-phonon processes, after a fit of force constants to given forces (6 atoms, 2,025 three-phonon q-points): 5.2 min on 16 vCPUs (AMD EPYC).", "Together these used 2.7 vCPU-hours."]}}